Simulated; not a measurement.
{"formula": "BaCa11", "space_group": "P6/mmm", "property": "orbital make-up of the electronic states", "method": {"name": "r²SCAN, with Löwdin's projections of the states", "program": "our DFT code", "known_error": "In our tests on 61 crystals, our DFT code and VASP agreed within 0.05 eV on a centre and 1 point on a share nine times in ten, but another choice of orbitals often changes a share by 10 to 60% of itself, and typically moves a centre by 0.1 eV, or by 0.3 for an early metal's d and 0.7 for a metal's p."}, "notes": ["Our DFT code projects the states on free atoms' orbitals, made orthogonal by Löwdin's method, and our own script averages over energy, so counts and shares are approximate.", "A shell's centre is the mean energy of the middle 80% of its filled states, over all its element's atoms, and its marks are the means around their 10% and 90% points. Its count includes its share of the bonds, so a formally empty shell has one too.", "Energies are from the Fermi level, and states are counted down to −17 eV. A shell may have gaps between its marks, so its centre is a mean and needn't be a level. Weight in a distant band can pull a mark far out, and the centre too.", "Densities of states are of both spins, and are converged to about 5%, except beside narrow peaks and in dips. Those at the Fermi level are averaged over about 0.1 eV, so beside a steep edge they take in its tail.", "The rest of the states lies in shells that aren't named, such as most elements' outer s, or in no orbital, as between the atoms. Most metals' empty p shells aren't projected on, so their neighbours' counts and shares take in part of that weight.", "The empty d shells of Ba and Ca are projected on for the shares, and not for the counts.", "The d shells of Ba and Ca are wide enough to take in part of the neighbours' states, so their weight at the Fermi level can be too high.", "These states are calculated without spin–orbit coupling, which would split Ba 5p."], "caution": "The crystal's structure or ground state is in some doubt; see the notes after the results.", "values": {"filled_shells": {"Ba 5p": {"electrons_per_atom": 6.0, "centre_eV": -14.51, "lower_mark_eV": -14.8, "upper_mark_eV": -14.3}}, "states_at_the_fermi_level_per_eV_per_atom": 1.16, "mean_states_per_eV_per_atom_in_ranges_from_the_fermi_level": {"−1.5 to 0 eV": 0.8, "−0.3 to 0 eV": 1.04, "0 to 0.3 eV": 1.24, "0 to 1.5 eV": 1.46}, "shares_at_the_fermi_level_percent": {"Ca 3d": 62, "Ba 5d": 8, "the rest": 30}, "states_at_the_fermi_level_per_eV_per_atom_of_its_element": {"Ba 5d": 1.09, "Ca 3d": 0.78}}, "structure": {"cell": {"a": 12.742, "c": 3.887}, "sites": [["Ba", "1a", 0, 0, 0], ["Ca", "2c", "1/3", "2/3", 0], ["Ca", "3f", 0.5, 0, 0], ["Ca", "6m", 0.1782, 0.3564, 0.5]], "relaxed_in": "r²SCAN", "starting_structure": "a calculated one from the Alexandria database"}, "ground_state": {"method": "r²SCAN", "program": "our DFT code", "energy_above_hull_meV_per_atom": 29, "magnetic_order": "antiferromagnetic"}, "notes_on_the_results": {"notes": ["Within 1.5 eV of the Fermi level the density of states, per eV and atom and averaged over about 0.1 eV, is highest (1.84) at +0.95 eV. Within 1.5 eV of the Fermi level it is lowest (0.58) at the lower end of that range.", "The remaining notes are on the crystal's structure and ground state.", "DFT often gives a metal weak moments that the real one lacks, so this one's may not be real."]}, "run_times": {"this_property": ["Our DFT code, r²SCAN single point with density of states, 4 runs (24 atoms, 81 k-points, 306-point k-mesh for the density of states, spin-polarised): 7.5 to 25 min each on 16 vCPUs (AMD EPYC), summing to 64 min.", "Of these, the runs added for the analysis of the shells (methods run: r²SCAN) used 8.3 vCPU-hours.", "Of these, the runs added for the analysis of the Fermi level (methods run: r²SCAN) used 8.7 vCPU-hours.", "A calculation may also rest on runs that weren't added for it."]}}